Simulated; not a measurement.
{"formula": "La2BiRhO6", "space_group": "P2_1/c", "property": "Bader charges", "method": {"name": "r²SCAN, with Bader's analysis of the density", "program": "our DFT code", "known_error": "In our tests on over 100 crystals, our DFT code's and VASP's mean charges of an element differed by 0.01 e in the median, and by about 0.3 e at most, in perchlorates, where our DFT code's match a calculation with all the electrons."}, "notes": ["A Bader charge is not an oxidation state: in a salt it's usually smaller, and in an alloy it also counts how the atoms share the space.", "Our own script averages the atoms' charges, and gives any maximum of the density on a bond between two like atoms of a non-metal or metalloid to those atoms.", "The values leave out spin–orbit coupling.", "The remaining notes are on the crystal's structure and ground state.", "In our tests on compounds of Rh, Ir, Pd, Pt or Au with oxygen or a halogen, the gap in r²SCAN was typically 30 to 50% narrower than HSE06's, which may itself be too wide.", "With spin–orbit coupling a gap in r²SCAN is usually too narrow, so it needn't be nearer the real one than the gap without."], "values": {"mean_charges_e": {"La": 2.14, "Bi": 1.86, "Rh": 1.32, "O": -1.24}, "mean_basin_volumes_Å3": {"La": 18.3, "Bi": 16.6, "Rh": 12.2, "O": 13.0}}, "structure": {"cell": {"a": 5.723, "b": 6.073, "c": 9.925, "beta": 123.61}, "sites": [["La", "4e", 0.272, 0.0628, 0.75], ["Bi", "2a", 0, 0, 0], ["Rh", "2d", 0.5, 0, 0.5], ["O", "4e", 0.1454, 0.0531, 0.2694], ["O", "4e", 0.2642, 0.6845, 0.0589], ["O", "4e", 0.3936, 0.2111, 0.067]], "relaxed_in": "r²SCAN", "starting_structure": "a calculated one from the Alexandria database"}, "ground_state": {"method": "r²SCAN", "program": "our DFT code", "energy_above_hull_meV_per_atom": 105, "magnetic_order": "none"}, "run_times": {"this_property": ["Our DFT code, r²SCAN single point with Bader charges (20 atoms, 140 k-points): 16 s on 16 vCPUs (AMD EPYC)."]}}